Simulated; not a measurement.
{"formula": "Ca3PN", "space_group": "Pm-3m", "property": "electronic permittivity and Born charges", "method": {"name": "HSE06 perturbation theory, with the ions held, on the structure from r²SCAN", "program": "dft", "known_error": "In our tests of HSE06 on 19 crystals without moments, the electronic permittivity was typically 2% from the measured one, and at worst 35% too low."}, "notes": ["The indices and the reflectance, at normal incidence, hold well below the gap and above the vibrations, and the polarisability is by Clausius and Mossotti's relation.", "The structure's stability wasn't tested in HSE06.", "The remaining notes are on the crystal's structure and ground state.", "A real form can lie above another if it is made at high pressure or temperature. DFT can also misrank two forms, as r²SCAN puts rutile above anatase, and hcp Co above bcc.", "The gap in r²SCAN is typically 20 to 30% too narrow, by our tests."], "caution": "Some of these results are doubtful; see the notes after them.", "structure": {"cell": {"a": 4.699}, "sites": [["Ca", "3c", 0, 0.5, 0.5], ["P", "1a", 0, 0, 0], ["N", "1b", 0.5, 0.5, 0.5]], "relaxed_in": "r²SCAN", "starting_structure": "a calculated one from the Materials Project"}, "values": {"electronic_permittivity": 6.93, "refractive_index": 2.63, "principal_refractive_indices": [2.632, 2.632, 2.632], "birefringence": 0.0, "reflectance_below_the_gap": 0.202, "electronic_polarisability_Å3_per_formula_unit": 16.5, "electronic_permittivity_tensor": [[6.93, 0, 0], [0, 6.93, 0], [0, 0, 6.93]], "born_charges_e": [{"site": "Ca", "mean": 2.4}, {"site": "P", "mean": -3.21}, {"site": "N", "mean": -3.99}]}, "ground_state": {"method": "r²SCAN", "program": "dft", "energy_above_hull_meV_per_atom": 28, "magnetic_order": "none"}, "notes_on_the_results": {"notes": ["Where the gap without exact exchange is narrow or closed, as it is here, HSE06's electronic permittivity can be far off.", "The remaining notes are on the crystal's structure and ground state.", "The crystal lies 28 meV per atom above another structure of this formula, one built by analogy with a form of Ca₃AsN, in space group Pnma."]}, "run_times": {"this_property": ["HSE06 single point (5 atoms, 5×5×5 k-mesh): 9 s on 16 vCPUs (AMD EPYC).", "HSE06 DFPT permittivity and Born charges with their ground state (5 atoms, 5×5×5 k-mesh, 10×10×10 k-mesh for the field's response in a reduced basis, 12×12×12 k-mesh for the sum of the electric susceptibility, 3×3×3 k-mesh for the exact exchange in that response): 99 s on 16 vCPUs (AMD EPYC).", "Together these used 29 vCPU-minutes."]}}